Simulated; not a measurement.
{"formula": "Ag2HgGeTe2S2", "space_group": "C2", "property": "relaxed structure and formation energy", "method": {"name": "r²SCAN+rVV10", "program": "dft", "known_error": "On compounds with a large volume per atom in our tests, it missed measured formation enthalpies by 0.06 eV per atom and volumes by 1.7% on average. Its competing phases and elements may have used one too. Put on one zero, their energies agreed within 0.13 meV per atom in nine of ten, but about one magnetic run in fifty ended in another state."}, "notes": ["A learned potential took the relaxation's first steps, and DFT finished it. No distortion of lower symmetry was looked for, except any that an order of spins or orbitals brings, so the crystal may be unstable against one.", "The values with spin–orbit coupling rest on a further run, with no atom moved. All the others leave it out.", "The hull is built from a list of measured and predicted phases of these elements, in the same method. Most of those were relaxed by a learned potential and then loosely by DFT, which in a few left the potential's cell as it was.", "In our tests the cohesive energies of 22 transition metals missed by 0.4 eV per atom on average, and a compound carries its elements' errors in proportion.", "The formation energy is relative to fcc Ag, solid Hg, diamond Ge, trigonal Te and orthorhombic S₈.", "Our list of phases has no other structure of this formula, so none was compared.", "r²SCAN+rVV10 puts Cu's and Ag's filled d levels too high, so such a compound's gap is typically 0.6 to 1.1 eV too narrow, and can close.", "With spin–orbit coupling a gap in r²SCAN+rVV10 is usually too narrow, so it needn't be nearer the real one than the gap without."], "caution": "Some of these results are doubtful; see the notes after them.", "structure": {"cell": {"a": 13.286, "b": 5.929, "c": 5.912, "beta": 114.69}, "sites": [["Ag", "4c", 0.245, 0, 0.3191], ["Hg", "2a", 0, 0.4226, 0], ["Ge", "2b", 0, 0.9197, 0.5], ["Te", "4c", 0.139, 0.1829, 0.8427], ["S", "4c", 0.1063, 0.7268, 0.3582]], "relaxed_in": "r²SCAN+rVV10", "before_relaxation": {"source": "a calculated one from the Open Quantum Materials Database", "space_group": "C2", "cell": {"a": 13.5, "b": 6.049, "c": 6.08, "beta": 115.23}, "sites": [["Ag", "4c", 0.248, 0, 0.3075], ["Hg", "2a", 0, 0.4736, 0], ["Ge", "2b", 0, 0.9497, 0.5], ["Te", "4c", 0.1356, 0.2072, 0.8543], ["S", "4c", 0.1107, 0.751, 0.377]]}}, "values": {"formation_energy_eV_per_atom": -0.173, "energy_above_hull_meV_per_atom": 47, "cohesive_energy_eV_per_atom": 2.96, "band_gap_eV": 0.41, "gap_is_direct": false, "least_direct_gap_eV": 0.43, "density_g_per_cm3": 6.34, "volume_Å3_per_atom": 26.44, "magnetic_order": "none", "formation_energy_with_spin_orbit_eV_per_atom": -0.173, "band_gap_with_spin_orbit_eV": 0.3, "least_direct_gap_with_spin_orbit_eV": 0.32, "dimensions_of_bonding": 3, "is_polar": true, "nearest_neighbours_Å": {"Ge–S": 2.24, "Ag–S": 2.49, "Ge–Te": 2.61, "Hg–S": 2.69}, "neighbours": {"Ag": "2 S at 2.49 and 2.53 Å (131° apart) and 2 Te at 2.79 and 2.84 Å [AgS₂Te₂, with angles of 92 to 131°]", "Hg": "2 S at 2.69 Å and 2 Te at 2.78 Å [HgS₂Te₂, with angles of 96, 106, 114 and 119°]", "Ge": "2 S at 2.24 Å (118° apart) and 2 Te at 2.61 Å [GeS₂Te₂ tetrahedron, angles 104 to 118°]", "Te": "1 Ge at 2.61 Å, 1 Hg at 2.78 Å and 2 Ag at 2.79 and 2.84 Å", "S": "1 Ge at 2.24 Å, 2 Ag at 2.49 and 2.53 Å and 1 Hg at 2.69 Å"}, "shortest_distances_of_other_pairs_Å": {"Ag–Ag": 3.62, "Ag–Ge": 3.86, "Ag–Hg": 3.91}, "lowest_mixture_of_other_formulas": [{"formula": "Ag2Te", "space_group": "P2_1/c", "share_of_atoms": 0.375, "formation_energy_eV_per_atom": -0.081, "structure_is_from": "the Materials Project"}, {"formula": "GeS2", "space_group": "I-42d", "share_of_atoms": 0.375, "formation_energy_eV_per_atom": -0.399, "structure_is_from": "the Materials Project"}, {"formula": "HgTe", "space_group": "F-43m", "share_of_atoms": 0.25, "formation_energy_eV_per_atom": -0.161, "structure_is_from": "the Materials Project"}], "energy_above_that_mixture_meV_per_atom": 47}, "notes_on_the_results": {"notes": ["With a gap as narrow as this crystal's, r²SCAN+rVV10 can put the wrong valley lowest, as it does in Ge.", "Through its 2 Te and 2 S, Ag shares corners with 4 Ag (Ag–S/Te–Ag 92 to 119°), 4 Hg and 4 Ge. Through its 2 Te and 2 S, Hg shares corners with 8 Ag and 4 Ge. Through its 2 Te and 2 S, Ge shares corners with 8 Ag and 4 Hg.", "No moments survive from a start with parallel spins.", "The band gap is indirect, from a point near k = (0.08, 0, −0.01) to Γ. At their nearest, the two edges' k-points lie 0.04 Å⁻¹ apart. The least direct gap lies at Γ. Here k is in the reciprocal axes of the conventional cell.", "Spin–orbit coupling changes the gap by at most a third, and on average narrows the direct gaps by under a third of the least one, so the bands are taken not to be inverted by it."]}, "run_times": {"relaxation_and_ground_state": ["The learned potential PET-MAD, first guess at the structure, which DFT may not use (8 atoms): 14 s on 4 vCPUs (Intel Xeon).", "r²SCAN+rVV10 single point, 4 runs (8 atoms): from 11 s (60 k-points) to 33 s (240 k-points) on 4 vCPUs, summing to 95 s.", "r²SCAN+rVV10 relaxation (8 atoms, 96 k-points, 8 steps): 26 s on 4 vCPUs (Intel Xeon 6975P-C).", "r²SCAN+rVV10 single point with band energies (8 atoms, 120 k-points, bands at 179 k-points): 14 s on 16 vCPUs (AMD EPYC).", "r²SCAN+rVV10 single point with band energies, 2 runs (8 atoms, 120 k-points): 11 s (bands at 23 k-points) and 18 s (bands at 10 k-points) on 4 vCPUs (AMD EPYC).", "r²SCAN+rVV10+SOC single point with band energies, 2 runs (8 atoms, 60 k-points): 15 s (bands at 12 k-points) and 25 s (with a search for the band edges over many further k-points) on 16 vCPUs (AMD EPYC).", "Together these used 25 vCPU-minutes."]}}